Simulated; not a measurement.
{"material": "amorphous SiO₂/largely crystalline HfO₂ with an oxide layer of 50% Ta and 50% Zr, at 10.9×10¹⁴ cations/cm²", "family": "thinner and thicker dipole layers between amorphous silica and largely crystalline hafnia", "design": {"dopant": "Ta", "codopant": "Zr", "share": 50, "cations": 12}, "added_cations_1e14_per_cm2": {"Ta": 5.44, "Zr": 5.44}, "method": "Learned potentials made this structure. NEP89 quenched the two films, and PET-MAD relaxed them, and then, with every mass set to 25 u, melted the middle of the stack at 5000 K, held it at 3200 K for 4.5 ps, cooled it to 1400 K in 9 ps and then to 100 K, and relaxed it. r²SCAN at 500 eV (PAW, Γ point, dipole correction) then relaxed it for up to 12 steps, towards 0.12 eV/Å. Atoms tagged 0 stayed where the potentials put them, and those tagged 2 moved as one body. The undoped stacks' and crystalline oxides' values were calculated beforehand in the DFT code, with the same PAW files. A threshold shift is the vacuum step of a blank, which is the same stack with a layer of HfO₂, less this stack's. The blank's layer has as many cations as this one. What HSE06 adds to the blank is taken from a blank with eight. No cell was tested for whether bonds still join the silica to the hafnia.", "check_against_measurements": "At this dose the method failed its check. With La, Al and Y, mean shifts from the blank were 0.37 V off, where predicting no shift gives 0.29, though the three came out in the measured order. From the stack with no layer, which wasn't the check's zero, they were 0.20 V off. The measured values were interpolated or scaled from other doses, and the other elements and quantities are unchecked at this one. Measured with Ta alone, in other stacks: about +0.1 V from a cap of unknown dose (Sato et al., VLSI Symposium 2008). No measured shift was compared for Zr.", "limits": "There is no silicon channel, gate metal or fixed charge, and the layer was put at the interface by hand. The potentials have no explicit long-range electrostatics. PET-MAD's energies favour large dipoles more than r²SCAN's do, so it probably exaggerates differences between layers. The slab's free faces can set its gap. The melt's height is fixed by an assumed volume for each oxide, which the added thickness mostly repeats.", "note": "This is one small glass. Its step scatters from glass to glass by 0.6 to 1.2 V, depending on the layer, so only the mean of many is a prediction. A state's shares are as the DFT code divides it among the atoms, and another division would give other shares.", "zero_of_the_shifts": "The blank only adds HfO₂ to HfO₂, which should shift nothing, yet its vacuum step lies 0.41 ± 0.05 V from that of the stack with no layer, for an unknown cause. So the zero of these shifts is unsure by about that much, and those from the blank were mostly more negative than the measured ones. This layer's mean shift is negative from the blank and positive from the stack with no layer, so the calculation doesn't show which way it moves a threshold.", "threshold_shift_of_all_cells_V": {"mean": -0.177, "standard_error": 0.065, "cells": 128, "mean_from_the_stack_with_no_layer": 0.232}, "r2SCAN": {"vacuum_step_hafnia_less_silica_eV": -2.337, "slab_gap_eV": 3.413, "highest_filled_state_shares": {"O": 0.95, "Si": 0.01, "Hf": 0.0, "Ta": 0.01, "Zr": 0.03}, "lowest_empty_state_shares": {"O": 0.35, "Si": 0.0, "Hf": 0.04, "Ta": 0.49, "Zr": 0.12}, "threshold_shift_V": 0.058, "largest_force_left_eV_per_angstrom": 0.086, "dopants": {"Ta": {"effective_coordination_number": 4.62, "oxygen_bond_angstrom": 1.907, "share_of_its_oxygens_on_Si": 0.2, "share_of_its_oxygens_on_Hf": 0.36}, "Zr": {"effective_coordination_number": 5.26, "oxygen_bond_angstrom": 2.073, "share_of_its_oxygens_on_Si": 0.26, "share_of_its_oxygens_on_Hf": 0.42}}, "Si_O_Si_bridges": 40, "oxygens_on_one_Si": 16, "O_O_bonds": 0}, "structure_from_the_learned_potentials": {"cell_angstrom": [10.5, 10.5, 31.0], "elements": "O O O Si O O Si O O Si Si Si O O Si Si O Si O Si O Si Si Si O O Si O Si O O O Si Si O O Si O O Si O O Si O O O O O O O O O O Si O Si Si O O Si O O O O O O O O Si O O O O Hf Hf O O O O O O O O Hf Hf O O Hf O O O Hf O O O O Hf Hf O O O O Hf O Hf O O O Hf O Hf Hf O O O O O Hf Hf Hf O O O Hf Hf O O Hf O Hf O O O Hf O Hf O O O O Hf O Hf O O O O Ta Zr O O Ta O O Zr O O Zr Zr O O O O O O Zr O O Ta O Ta O O O O O O O Ta Zr O O Ta", "tags": "011011110011110001000010000011011101011110111101000011001110011110001010212112212221211212111111112222111222212212111221122122111222221121122211111111111111111111111111111111111111111", "positions_angstrom": [[9.99, 1.163, 5.377], [7.12, 0.824, 11.33], [3.738, 8.202, 13.62], [6.334, 0.602, 7.166], [10.227, 8.332, 9.313], [4.621, 5.987, 14.806], [7.667, 6.113, 16.17], [0.04, 9.468, 13.899], [8.33, 4.993, 7.869], [7.31, 4.896, 9.133], [10.351, 1.56, 9.268], [4.266, 8.75, 9.779], [7.626, 8.931, 10.436], [10.347, 2.803, 10.324], [10.016, 8.405, 7.757], [2.273, 7.023, 6.987], [2.165, 5.665, 6.088], [7.68, 7.401, 10.997], [5.89, 4.426, 8.453], [10.462, 2.546, 6.166], [2.137, 4.033, 8.158], [7.879, 7.685, 5.943], [3.596, 3.792, 11.742], [8.198, 4.75, 6.252], [9.816, 9.944, 7.256], [5.176, 10.099, 6.614], [4.969, 8.501, 6.836], [7.59, 0.715, 6.148], [6.663, 0.686, 12.891], [7.165, 6.363, 9.834], [8.616, 7.689, 7.381], [8.607, 2.74, 12.538], [9.248, 3.541, 11.284], [0.13, 7.404, 10.576], [2.608, 6.528, 8.512], [8.02, 3.987, 10.286], [9.007, 10.452, 5.931], [4.097, 2.293, 11.269], [2.878, 4.551, 10.5], [7.643, 10.492, 10.016], [2.638, 0.071, 11.688], [3.49, 7.952, 6.392], [4.89, 1.639, 19.049], [9.47, 1.447, 14.935], [9.04, 0.711, 9.656], [7.621, 10.055, 13.626], [8.546, 9.016, 5.18], [0.779, 5.989, 10.07], [6.987, 0.029, 8.531], [0.841, 7.789, 7.036], [8.214, 6.169, 5.409], [1.482, 3.083, 5.805], [4.394, 7.656, 10.941], [4.151, 0.672, 11.477], [6.249, 7.796, 6.098], [5.566, 3.624, 7.054], [2.068, 5.235, 9.321], [6.794, 7.229, 12.335], [1.031, 0.513, 9.671], [2.477, 4.132, 6.573], [10.492, 2.224, 7.748], [9.253, 7.111, 11.358], [4.778, 10.268, 10.254], [2.705, 9.095, 9.423], [4.72, 4.839, 12.222], [5.664, 2.043, 7.366], [4.088, 3.887, 6.426], [4.992, 8.235, 8.425], [1.761, 9.832, 10.511], [6.736, 4.058, 6.005], [2.472, 3.63, 12.918], [9.41, 3.754, 5.822], [3.563, 0.355, 23.807], [8.932, 0.261, 21.701], [2.151, 5.611, 24.292], [2.679, 5.485, 21.893], [2.324, 9.199, 22.128], [8.772, 2.113, 25.771], [8.774, 9.109, 25.772], [10.068, 5.893, 21.368], [1.036, 0.362, 24.006], [6.287, 3.863, 24.007], [0.714, 9.112, 25.818], [8.846, 3.999, 21.623], [10.067, 0.361, 25.398], [6.191, 2.426, 18.506], [4.281, 1.11, 17.613], [2.152, 9.111, 24.292], [4.829, 9.15, 21.915], [8.772, 5.613, 25.774], [7.784, 10.446, 20.093], [1.139, 5.474, 20.207], [4.693, 5.629, 17.92], [7.218, 0.072, 16.605], [1.748, 3.942, 18.919], [5.055, 1.976, 22.218], [3.492, 7.485, 21.629], [8.501, 3.266, 14.46], [8.815, 7.356, 23.814], [3.522, 9.109, 25.765], [8.815, 0.357, 23.815], [0.713, 2.112, 25.819], [1.028, 9.31, 20.302], [2.522, 0.24, 20.051], [6.095, 5.808, 19.419], [6.288, 0.364, 24.006], [3.562, 3.859, 23.808], [1.034, 3.861, 24.004], [4.815, 7.361, 25.393], [2.393, 2.152, 22.021], [7.403, 9.112, 24.299], [2.15, 2.112, 24.291], [7.525, 9.098, 22.167], [5.961, 2.112, 25.82], [5.297, 4.779, 20.844], [8.826, 1.509, 18.336], [0.19, 3.532, 20.876], [4.815, 0.36, 25.392], [10.067, 3.861, 25.398], [0.977, 4.731, 13.526], [10.05, 8.92, 21.682], [1.037, 7.361, 24.005], [6.288, 7.363, 24.008], [4.085, 3.577, 21.769], [4.815, 3.861, 25.392], [5.962, 5.611, 25.82], [5.18, 0.332, 19.995], [6.24, 9.011, 20.464], [1.941, 7.438, 20.362], [7.402, 2.113, 24.298], [3.52, 2.11, 25.762], [3.522, 5.613, 25.763], [0.715, 5.61, 25.818], [10.067, 7.361, 25.397], [10.104, 4.628, 12.156], [8.734, 7.32, 21.716], [3.564, 7.357, 23.807], [8.167, 2.129, 22.068], [4.896, 7.382, 20.137], [8.812, 3.86, 23.815], [7.402, 5.612, 24.3], [5.962, 9.114, 25.819], [3.835, 0.427, 21.702], [7.814, 4.205, 19.855], [0.064, 0.738, 20.607], [3.803, 2.541, 19.881], [9.687, 8.963, 18.998], [8.408, 10.171, 18.235], [0.11, 7.727, 17.303], [0.426, 6.28, 18.589], [1.489, 7.653, 15.933], [2.652, 10.395, 17.325], [6.71, 9.033, 18.354], [7.689, 5.589, 22.265], [0.987, 3.453, 17.023], [4.11, 8.964, 17.391], [5.18, 10.305, 15.36], [1.879, 8.384, 14.141], [5.847, 1.653, 15.938], [1.035, 8.577, 11.344], [1.391, 6.592, 13.411], [9.481, 9.538, 16.585], [7.715, 5.089, 14.92], [7.261, 5.253, 17.567], [10.442, 3.846, 15.055], [4.884, 6.807, 12.709], [2.254, 4.705, 16.088], [7.538, 2.823, 16.294], [5.782, 9.045, 16.595], [6.71, 1.908, 14.037], [9.146, 10.188, 14.786], [9.079, 6.825, 16.394], [1.548, 1.604, 17.775], [6.588, 7.414, 16.027], [5.075, 0.373, 12.776], [1.488, 9.227, 18.226], [4.717, 3.297, 15.921], [9.725, 3.882, 17.738], [4.114, 5.018, 16.226], [1.523, 2.14, 20.043], [2.249, 10.26, 15.61], [7.433, 7.269, 20.171], [8.003, 3.298, 18.123]]}, "structure_after_r2SCAN": {"cell_angstrom": [10.5, 10.5, 31.0], "elements": "O O O Si O O Si O O Si Si Si O O Si Si O Si O Si O Si Si Si O O Si O Si O O O Si Si O O Si O O Si O O Si O O O O O O O O O O Si O Si Si O O Si O O O O O O O O Si O O O O Hf Hf O O O O O O O O Hf Hf O O Hf O O O Hf O O O O Hf Hf O O O O Hf O Hf O O O Hf O Hf Hf O O O O O Hf Hf Hf O O O Hf Hf O O Hf O Hf O O O Hf O Hf O O O O Hf O Hf O O O O Ta Zr O O Ta O O Zr O O Zr Zr O O O O O O Zr O O Ta O Ta O O O O O O O Ta Zr O O Ta", "tags": "011011110011110001000010000011011101011110111101000011001110011110001010212112212221211212111111112222111222212212111221122122111222221121122211111111111111111111111111111111111111111", "positions_angstrom": [[9.99, 1.163, 5.377], [6.964, 0.827, 11.151], [3.811, 8.112, 13.568], [6.334, 0.602, 7.166], [10.237, 8.32, 9.319], [4.582, 5.81, 14.583], [7.613, 5.889, 15.814], [-0.042, 9.332, 13.606], [8.33, 4.993, 7.869], [7.31, 4.896, 9.133], [10.371, 1.567, 9.248], [4.195, 8.716, 9.727], [7.694, 8.927, 10.424], [10.436, 2.851, 10.25], [10.016, 8.405, 7.757], [2.273, 7.023, 6.987], [2.165, 5.665, 6.088], [7.687, 7.393, 10.973], [5.89, 4.426, 8.453], [10.462, 2.546, 6.166], [2.137, 4.033, 8.158], [7.879, 7.685, 5.943], [3.588, 3.729, 11.649], [8.198, 4.75, 6.252], [9.816, 9.944, 7.256], [5.176, 10.099, 6.614], [4.969, 8.501, 6.836], [7.59, 0.715, 6.148], [6.596, 0.621, 12.708], [7.158, 6.366, 9.815], [8.616, 7.689, 7.381], [8.653, 2.424, 12.271], [9.276, 3.462, 11.212], [0.115, 7.335, 10.551], [2.608, 6.528, 8.512], [8.047, 3.99, 10.267], [9.007, 10.452, 5.931], [3.992, 2.231, 11.113], [2.85, 4.58, 10.491], [7.669, 10.478, 9.971], [2.586, -0.028, 11.657], [3.49, 7.952, 6.392], [4.862, 1.354, 18.653], [9.499, 1.306, 14.682], [9.054, 0.747, 9.674], [7.561, 9.958, 13.343], [8.546, 9.016, 5.18], [0.708, 5.917, 10.006], [6.987, 0.029, 8.531], [0.841, 7.789, 7.036], [8.214, 6.169, 5.409], [1.482, 3.083, 5.805], [4.306, 7.612, 10.876], [4.072, 0.63, 11.379], [6.249, 7.796, 6.098], [5.566, 3.624, 7.054], [2.046, 5.226, 9.296], [6.766, 7.21, 12.284], [1.023, 0.492, 9.645], [2.477, 4.132, 6.573], [10.492, 2.224, 7.748], [9.25, 7.055, 11.352], [4.682, 10.233, 10.162], [2.636, 9.044, 9.346], [4.786, 4.7, 12.096], [5.664, 2.043, 7.366], [4.088, 3.887, 6.426], [4.992, 8.235, 8.425], [1.715, 9.778, 10.446], [6.736, 4.058, 6.005], [2.481, 3.54, 12.847], [9.41, 3.754, 5.822], [3.542, 0.044, 23.375], [8.926, -0.044, 21.276], [2.129, 5.3, 23.86], [2.631, 5.188, 21.49], [2.308, 8.896, 21.704], [8.75, 1.802, 25.34], [8.752, 8.798, 25.341], [10.013, 5.597, 20.854], [1.014, 0.051, 23.575], [6.265, 3.552, 23.575], [0.692, 8.802, 25.387], [8.824, 3.704, 21.202], [10.046, 0.05, 24.967], [6.163, 2.086, 18.018], [4.2, 0.868, 17.243], [2.13, 8.8, 23.86], [4.807, 8.859, 21.506], [8.751, 5.302, 25.342], [7.77, 10.142, 19.702], [1.13, 5.197, 19.755], [4.617, 5.342, 17.621], [7.304, -0.2, 16.174], [1.816, 3.655, 18.552], [5.027, 1.685, 21.808], [3.478, 7.18, 21.196], [8.553, 3.135, 14.12], [8.793, 7.045, 23.383], [3.5, 8.798, 25.333], [8.794, 0.046, 23.384], [0.692, 1.801, 25.388], [1.008, 9.014, 19.881], [2.509, -0.054, 19.625], [6.083, 5.535, 19.043], [6.266, 0.053, 23.575], [3.541, 3.548, 23.377], [1.013, 3.55, 23.572], [4.794, 7.05, 24.962], [2.367, 1.838, 21.611], [7.382, 8.802, 23.868], [2.128, 1.802, 23.86], [7.502, 8.79, 21.752], [5.94, 1.801, 25.388], [5.251, 4.556, 20.5], [8.789, 1.234, 17.997], [0.16, 3.228, 20.451], [4.793, 0.05, 24.96], [10.046, 3.55, 24.966], [1.075, 4.685, 13.521], [10.039, 8.62, 21.278], [1.015, 7.05, 23.574], [6.267, 7.052, 23.577], [4.067, 3.292, 21.358], [4.794, 3.55, 24.961], [5.94, 5.3, 25.389], [5.165, 0.056, 19.592], [6.213, 8.732, 20.051], [1.936, 7.143, 19.937], [7.38, 1.802, 23.867], [3.499, 1.799, 25.33], [3.5, 5.302, 25.332], [0.693, 5.299, 25.387], [10.046, 7.05, 24.966], [9.99, 4.459, 12.317], [8.715, 7.032, 21.279], [3.543, 7.046, 23.375], [8.159, 1.825, 21.647], [4.88, 7.118, 19.718], [8.791, 3.549, 23.384], [7.381, 5.301, 23.869], [5.94, 8.803, 25.388], [3.813, 0.13, 21.283], [7.692, 3.907, 19.501], [0.053, 0.436, 20.2], [3.809, 2.268, 19.495], [9.675, 8.643, 18.626], [8.41, 9.885, 17.836], [0.103, 7.465, 16.863], [0.529, 5.968, 18.084], [1.378, 7.409, 15.412], [2.611, 10.134, 16.934], [6.67, 8.813, 17.935], [7.678, 5.299, 21.842], [0.945, 3.218, 16.691], [4.083, 8.729, 16.992], [5.186, 10.209, 15.068], [1.874, 8.296, 13.69], [5.854, 1.511, 15.697], [1.061, 8.493, 11.316], [1.605, 6.44, 12.949], [9.554, 9.33, 16.26], [7.644, 4.896, 14.55], [7.237, 5.026, 17.22], [10.385, 3.713, 14.944], [4.869, 6.698, 12.568], [2.165, 4.528, 15.669], [7.593, 2.666, 15.972], [5.75, 8.828, 16.18], [6.705, 1.844, 13.813], [9.088, 10.068, 14.509], [9.033, 6.584, 16.037], [1.486, 1.331, 17.405], [6.558, 7.186, 15.644], [4.997, 0.35, 12.663], [1.485, 8.917, 17.815], [4.647, 3.086, 15.601], [9.752, 3.612, 17.588], [4.032, 4.793, 15.929], [1.5, 1.847, 19.646], [2.228, 10.039, 15.214], [7.413, 7.001, 19.744], [8.02, 3.029, 17.783]]}, "run_times": ["melt and quench of 2 cells with the learned potential PET-MAD, 64 runs (183 atoms): 2,191 to 5,471 s each on 4 vCPUs (AMD EPYC, Intel Xeon).", "r²SCAN relaxation, 128 runs (183 atoms): 156 to 1,100 s each on 16 vCPUs (AMD EPYC, Intel Xeon).", "HSE06 single point, 4 runs (183 atoms): 549 to 808 s each on 16 vCPUs (AMD EPYC)."]}